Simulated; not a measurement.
{"formula": "SmCrO3", "space_group": "Pnma", "property": "relaxed structure and ground state", "method": {"name": "vdW-DF2", "program": "VASP 6.6.1", "in_general": "The crystal is relaxed with density functional theory in VASP, a plane-wave PAW code, using vdW-DF2, a nonlocal van der Waals functional, with spin. DFT starts from a learned potential's guess (PET-MAD or PET-OMat) where that lies near the starting structure, and from the starting structure too where the guess goes far. A few collinear magnetic orders are tried wherever a moment survives, and the relaxation keeps the starting symmetry unless such an order lowers it. All this is at 0 K, for perfectly ordered crystals, without zero-point energy, spin–orbit coupling or a Hubbard U. VASP gives the energies, forces and stresses, and our own optimiser moves the atoms and the cell, with the stress corrected for the finite cutoff.", "caveats": ["Sm's empty 4f level may really lie below the conduction band, and narrow the gap.", "Holding 4f in the core can leave false steps in formation energy against La and Lu, which keep it in the valence. We haven't measured them in vdW-DF2. A frozen 4f shell overstates the lanthanides' contraction. In our r²SCAN tests against measured cells, insulators' volumes were typically 2% too large with Pr or Nd and 1 to 2% too small with Dy to Tm, against 0.5% too large with Y, La or Lu.", "This functional's exchange is a GGA's, which makes a magnetic insulator's gap far too narrow, or closes it. In our test rev-vdW-DF2 gave NiCl₂ 1.0 eV, where HSE06 gave 4.2.", "Our PAW files hold the 4f electrons of Sm in the core, as those of a trivalent ion, so its 4f moments and levels are left out unless a method treats that shell by name."]}, "notes": ["Sm is calculated as trivalent, with its 4f electrons held in the core, so their moment and levels are left out.", "This functional's exchange is a GGA's, which makes a magnetic insulator's gap far too narrow, or closes it. In our test rev-vdW-DF2 gave NiCl₂ 1.0 eV, where HSE06 gave 4.2."], "structure": {"cell": {"a": 5.692, "b": 7.817, "c": 5.467}, "sites": [["Sm", "4c", 0.0597, 0.25, 0.4864], ["Cr", "4a", 0, 0, 0], ["O", "4c", 0.4722, 0.25, 0.5933], ["O", "8d", 0.2034, 0.5484, 0.7]], "relaxed_in": "vdW-DF2", "starting_structure": "a calculated one from the Materials Project", "before_relaxation": {"space_group": "Pnma", "cell": {"a": 5.547, "b": 7.654, "c": 5.352}, "sites": [["Sm", "4c", 0.058, 0.25, 0.4856], ["Cr", "4a", 0, 0, 0], ["O", "4c", 0.474, 0.25, 0.5926], ["O", "8d", 0.2038, 0.5486, 0.7014]]}}, "values": {"volume_Å3_per_atom": 12.16, "density_g_per_cm3": 6.84, "formation_energy_eV_per_atom": -3.103, "band_gap_eV": 1.61, "least_direct_gap_eV": 1.64, "magnetic_order_without_4f_moments": "antiferromagnetic", "net_spin_moment_without_4f_moments_μB_per_formula_unit": 0.0, "largest_atomic_spin_moment_without_4f_moments_μB": 2.31}, "notes_on_the_results": {"notes": ["Relaxed SmCrO₃: space group Pnma, 20 atoms in the primitive cell, 12.16 Å³ per atom, 6.84 g/cm³", "Neighbours: Sm has 8 O at 2.35 to 2.73 Å [1 more O at 3.21 Å]. Cr has 6 O (2 at 2.03, 2 at 2.04 and 2 at 2.05 Å) [CrO₆ octahedron]. O1 has 2 Cr at 2.03 Å (149° apart) and 2 Sm at 2.35 and 2.42 Å. O2 has 2 Cr at 2.04 and 2.05 Å (150° apart) and 3 Sm (1 at 2.40, 1 at 2.60 and 1 at 2.73 Å). The shortest Sm–Cr distance is 3.18 Å, Sm–Sm 3.84 Å and Cr–Cr 3.91 Å.", "Formation energy: −3.103 eV per atom, from rhombohedral Sm (space group R-3m), antiferromagnetic bcc Cr (space group Im-3m) and O₂ molecules.", "Holding 4f in the core can leave false steps in formation energy against La and Lu, which keep it in the valence. We haven't measured them in vdW-DF2. A frozen 4f shell overstates the lanthanides' contraction. In our r²SCAN tests against measured cells, insulators' volumes were typically 2% too large with Pr or Nd and 1 to 2% too small with Dy to Tm, against 0.5% too large with Y, La or Lu. Sm's empty 4f level may really lie below the conduction band, and narrow the gap.", "Magnetism: antiferromagnetic, with no net moment. Spins are opposed in all of the Cr–Cr pairs at 3.91 Å and in all at 3.95 Å. The spins form alternating (110) layers, 2.3 Å apart. The pairs that O bridges at over 140° are Cr–O–Cr at 3.91 Å (149°) and 3.95 Å (150°), all opposed. The moments within atomic spheres, whose radii are about 0.4 of each atom's shortest bond and so grow with it, are Cr ±2.31 μB. Sm's 4f moment is left out, since its 4f electrons are held in the core.", "This is the lowest state found from 18 collinear starts. On the structure relaxed from parallel spins, rougher runs with fewer k-points give the states these energies in meV per Cr, by the share of Cr–Cr pairs that are opposed: this order (all at 3.92 Å, all at 3.95 Å and none at 5.47 Å), −45; half at 3.92 Å, all at 3.95 Å and none at 5.47 Å, −38; none at 3.92 Å, all at 3.95 Å and none at 5.47 Å, −32; all at 3.92 Å, half at 3.95 Å and none at 5.47 Å, −31; parallel, 0. With each relaxed and with the full k-points, this state lies 47 meV per Cr below parallel spins. The list leaves out further states, from −31 up.", "Band gap (vdW-DF2): 1.61 eV, indirect, from the zone-boundary point k = (0.5, 0, 0.5) to Γ. The least direct gap is 1.64 eV, at Γ. Here k is in the reciprocal axes of the conventional cell."]}, "run_times": {"this_calculation": ["The learned potential PET-OMat, first guess at the structure, which DFT may not use (20 atoms): 10 s on 4 vCPUs (AMD EPYC).", "VASP, vdW-DF2 single point, 23 runs: from 31 s (20 atoms, 24 k-points, light settings) to 11 min (40 atoms, 12 k-points, spin-polarised, light settings) on 32 vCPUs, summing to 76 min.", "The learned potential PET-OMat, finite-difference Hessian to precondition DFT's relaxation, 2 runs (20 atoms): 13 to 15 s each on 4 vCPUs (Intel Xeon).", "VASP, vdW-DF2 relaxation, 2 runs (20 atoms, 24 k-points, spin-polarised): 4.0 min (3 steps) and 4.6 min (4 steps) on 32 vCPUs (AMD EPYC).", "VASP, vdW-DF2 single point with band energies (20 atoms, 90 k-points, bands at 129 k-points, spin-polarised): 13 min on 32 vCPUs (AMD EPYC).", "Together these used 52 vCPU-hours."]}}